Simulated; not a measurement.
{"formula": "La2NI2Br", "space_group": "C2/m", "property": "Bader charges", "method": {"name": "r²SCAN+rVV10, with Bader's analysis of the density", "program": "our DFT code", "known_error": "In our tests on over 100 crystals, our DFT code's and VASP's mean charges of an element differed by 0.01 e in the median, and by about 0.3 e at most, in perchlorates, where our DFT code's match a calculation with all the electrons."}, "notes": ["Sites are numbered by element in the order of the structure's list, and are given only where an element's atoms differ by 0.05 e or more.", "A Bader charge is not an oxidation state: in a salt it's usually smaller, and in an alloy it also counts how the atoms share the space.", "Our own script averages the atoms' charges, and gives any maximum of the density on a bond between two like atoms of a non-metal or metalloid to those atoms.", "The values leave out spin–orbit coupling.", "The remaining notes are on the crystal's structure and ground state.", "The gap of a halide in r²SCAN+rVV10 is typically 25 to 35% too narrow, by our tests.", "With spin–orbit coupling a gap in r²SCAN+rVV10 is usually too narrow, so it needn't be nearer the real one than the gap without."], "values": {"mean_charges_e": {"La": 1.87, "N": -1.72, "I": -0.65, "Br": -0.72}, "charges_of_unlike_sites_e": {"La1": 1.83, "La2": 1.9}, "mean_basin_volumes_Å3": {"La": 21.9, "N": 19.2, "I": 45.1, "Br": 34.7}}, "structure": {"cell": {"a": 17.615, "b": 4.182, "c": 11.626, "beta": 118.55}, "sites": [["La", "4i", 0.0842, 0, 0.4546], ["La", "4i", 0.3702, 0, 0.2215], ["N", "4i", 0.0689, 0, 0.6474], ["I", "4i", 0.1576, 0, 0.021], ["I", "4i", 0.4433, 0, 0.7757], ["Br", "4i", 0.2784, 0, 0.3894]], "relaxed_in": "r²SCAN+rVV10", "starting_structure": "a calculated one from the Open Quantum Materials Database"}, "ground_state": {"method": "r²SCAN+rVV10", "program": "our DFT code", "energy_above_hull_meV_per_atom": 47, "magnetic_order": "none"}, "run_times": {"this_property": ["Our DFT code, r²SCAN+rVV10 single point with Bader charges (12 atoms, 108 k-points): 15 s on 16 vCPUs (AMD EPYC)."]}}